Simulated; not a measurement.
{"formula": "Zn2MoO4(SeO3)", "space_group": "P2_1", "property": "the band gap in LAK, TASK, mTASK or HLE17, semilocal stand-ins for a hybrid", "method": {"name": "a meta-GGA made for gaps, starting from the crystal as relaxed in r²SCAN", "program": "VASP 6.6.1", "settings": {"functional": "TASK"}, "run_in": "TASK", "in_general": "Each meta-GGA is self-consistent on the ground state's structure and magnetic order, without spin–orbit coupling. Against measured gaps, our mean signed errors for s–p semiconductors and for insulators over 4.5 eV were: TASK +0.1 and −0.5 eV, mTASK +0.4 and +0.5, LAK −0.2 and −2.4, HLE17 −0.3 and −1.7, and r²SCAN −0.6 and −2.5. All were low for oxides with empty d shells, and TASK averaged −0.7 in oxides and fluorides. VASP gives the levels, and our own scripts find the band edges. Any check in GPAW calls Libxc through a wrapper of our own for LAK and HLE17, and makes some of its PAW files afresh."}, "structure": {"cell": {"a": 5.146, "b": 8.321, "c": 7.228, "beta": 98.66}, "sites": [["Zn", "2a", 0.0345, 0, 0.2726], ["Zn", "2a", 0.4394, 0.1767, 0.9853], ["Mo", "2a", 0.4272, 0.665, 0.4836], ["Se", "2a", 0.0391, 0.8783, 0.8854], ["O", "2a", 0.1664, 0.3426, 0.9512], ["O", "2a", 0.2043, 0.6993, 0.8799], ["O", "2a", 0.2206, 0.514, 0.5517], ["O", "2a", 0.2522, 0.846, 0.4498], ["O", "2a", 0.2594, 0.9773, 0.0489], ["O", "2a", 0.2946, 0.1869, 0.338], ["O", "2a", 0.478, 0.109, 0.7327]], "relaxed_in": "r²SCAN", "starting_structure": "a measured one from the Crystallography Open Database"}, "values": {"band_gap_in_TASK_in_eV": 4.52, "excess_of_the_least_direct_gap_over_the_band_gap_in_TASK_in_eV": 0}, "notes_on_the_results": {"notes": ["Band gap in TASK, by VASP, on the structure that r²SCAN gave: 4.52 eV, direct, at Γ.", "Band gap in r²SCAN itself, by our DFT code in the ground state: 4.16 eV, direct, at Γ."]}, "run_times": {"this_calculation": ["VASP, TASK ground state and band-edge search (22 atoms, 36 k-points): 12 min on 16 vCPUs (Intel Xeon)."]}}